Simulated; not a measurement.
{"formula": "Ba4B11O20F", "space_group": "Cmc2_1", "property": "electronic permittivity and Born charges", "method": {"name": "HSE06 perturbation theory, with the ions held, on the structure from r²SCAN", "program": "dft", "known_error": "In our tests of HSE06 on 19 crystals without moments, the electronic permittivity was typically 2% from the measured one, and at worst 35% too low."}, "notes": ["The indices and the reflectance, at normal incidence, hold well below the gap and above the vibrations, and the polarisability is by Clausius and Mossotti's relation. A single permittivity is a mean over directions, and the single index and the reflectance follow from the mean electronic permittivity. The principal indices are listed lowest first, and the birefringence is their spread.", "Tensors have x along a and y in the plane of a and b, and a Born tensor is that of the atom at its site's listed position, with a row for each direction of the field. An element's sites are numbered in the structure's order.", "The remaining notes are on the crystal's structure and ground state.", "The gap in r²SCAN is typically 20 to 30% too narrow, by our tests."], "caution": "Some of these results are doubtful; see the notes after them.", "structure": {"cell": {"a": 18.841, "b": 10.727, "c": 8.648}, "sites": [["Ba", "4a", 0, 0.0845, 0], ["Ba", "4a", 0, 0.3283, 0.3689], ["Ba", "8b", 0.1728, 0.2519, 0.7037], ["B", "4a", 0, 0.3279, 0.7795], ["B", "8b", 0.0652, 0.4167, 0.0112], ["B", "8b", 0.148, 0.2536, 0.1033], ["B", "8b", 0.1627, 0.0993, 0.3143], ["B", "8b", 0.1798, 0.032, 0.0493], ["B", "8b", 0.19, 0.4671, 0.0295], ["O", "4a", 0, 0.2421, 0.6663], ["O", "4a", 0, 0.4761, 0.0544], ["O", "8b", 0.063, 0.369, 0.8481], ["O", "8b", 0.08, 0.3129, 0.1144], ["O", "8b", 0.1224, 0.4878, 0.5188], ["O", "8b", 0.1425, 0.1435, 0.0029], ["O", "8b", 0.1535, 0.0794, 0.4688], ["O", "8b", 0.1652, 0.0014, 0.214], ["O", "8b", 0.1713, 0.2185, 0.262], ["O", "8b", 0.203, 0.3409, 0.0395], ["O", "8b", 0.2434, 0.4471, 0.5291], ["F", "4a", 0, 0.0888, 0.2957]], "relaxed_in": "r²SCAN", "starting_structure": "a measured one from the Crystallography Open Database"}, "values": {"electronic_permittivity": 2.61, "refractive_index": 1.62, "principal_refractive_indices": [1.609, 1.613, 1.624], "birefringence": 0.015, "reflectance_below_the_gap": 0.055, "electronic_polarisability_Å3_per_formula_unit": 36.4, "electronic_permittivity_tensor": [[2.6, 0, 0], [0, 2.64, 0], [0, 0, 2.59]], "born_charges_e": [{"site": "Ba1", "mean": 2.66, "tensor": [[2.85, 0, 0], [0, 2.55, 0.26], [0, 0.3, 2.59]]}, {"site": "Ba2", "mean": 2.7, "tensor": [[2.18, 0, 0], [0, 2.7, 0.43], [0, 0.26, 3.23]]}, {"site": "Ba3", "mean": 2.68, "tensor": [[2.65, -0.18, -0.33], [-0.06, 2.75, 0.03], [-0.33, 0.09, 2.66]]}, {"site": "B1", "mean": 1.95, "tensor": [[2.36, 0, 0], [0, 1.45, 0.78], [0, 1.08, 2.03]]}, {"site": "B2", "mean": 2.33, "tensor": [[2.54, 0.07, 0.24], [-0.06, 2.18, -0.02], [0.23, 0, 2.26]]}, {"site": "B3", "mean": 2.36, "tensor": [[2.28, -0.22, 0.1], [-0.02, 2.68, -0.33], [0.1, -0.14, 2.11]]}, {"site": "B4", "mean": 2.1, "tensor": [[0.81, 0, -0.11], [0.14, 2.46, -0.14], [-0.24, -0.2, 3.02]]}, {"site": "B5", "mean": 2.43, "tensor": [[2.51, -0.17, -0.02], [-0.39, 2.4, 0.15], [0.08, 0.25, 2.37]]}, {"site": "B6", "mean": 2.05, "tensor": [[2.87, 0.31, 0.08], [0.23, 2.66, -0.07], [0.19, -0.07, 0.63]]}, {"site": "O1", "mean": -1.77, "tensor": [[-1.46, 0, 0], [0, -1.57, -0.35], [0, -0.39, -2.28]]}, {"site": "O2", "mean": -1.73, "tensor": [[-2.17, 0, 0], [0, -1.6, 0], [0, 0.05, -1.41]]}, {"site": "O3", "mean": -1.7, "tensor": [[-1.94, -0.18, -0.37], [-0.09, -1.21, -0.43], [-0.34, -0.62, -1.96]]}, {"site": "O4", "mean": -1.75, "tensor": [[-1.92, 0.43, 0.02], [0.46, -1.77, 0.29], [-0.01, 0.33, -1.57]]}, {"site": "O5", "mean": -1.62, "tensor": [[-2.46, 0.12, -0.18], [0.17, -1.57, 0.06], [-0.28, 0.04, -0.83]]}, {"site": "O6", "mean": -1.76, "tensor": [[-1.55, 0.34, -0.08], [0.31, -2.22, -0.08], [-0.1, -0.1, -1.51]]}, {"site": "O7", "mean": -1.71, "tensor": [[-1.03, 0.14, -0.06], [0.06, -1.64, 0.43], [-0.02, 0.48, -2.47]]}, {"site": "O8", "mean": -1.64, "tensor": [[-0.86, 0.05, 0.21], [0.06, -1.86, -0.33], [0.16, -0.31, -2.2]]}, {"site": "O9", "mean": -1.63, "tensor": [[-1.14, 0.07, -0.18], [-0.06, -1.9, 0.64], [-0.09, 0.57, -1.85]]}, {"site": "O10", "mean": -1.66, "tensor": [[-1.6, -0.19, 0.01], [-0.26, -2.36, 0.26], [0.04, 0.27, -1.03]]}, {"site": "O11", "mean": -1.69, "tensor": [[-2.56, 0.49, 0], [0.51, -1.6, 0.13], [-0.05, 0.18, -0.91]]}, {"site": "F", "mean": -1.36, "tensor": [[-0.96, 0, 0], [0, -1.53, 0.24], [0, 0.2, -1.6]]}]}, "ground_state": {"method": "r²SCAN", "program": "dft", "energy_above_hull_meV_per_atom": 0, "magnetic_order": "none"}, "notes_on_the_results": {"notes": ["The structure's stability wasn't tested in HSE06. In r²SCAN a vibration at Γ is imaginary, at 48i cm⁻¹."]}, "run_times": {"this_property": ["HSE06 single point (72 atoms, 6 k-points): 1.9 min on 16 vCPUs (Intel Xeon).", "HSE06 DFPT permittivity and Born charges with their ground state (72 atoms, 6 k-points, further k-points of its own for the field's response): 3.4 min on 32 vCPUs (Intel Xeon).", "Together these used 2.3 vCPU-hours."]}}